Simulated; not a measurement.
{"title": "Zn dissolved in HfC", "series": ["Guests in HfC, between the sites", "Guests in HfC, on the C site", "Guests in HfC, on the Hf site", "Zn in conducting carbides, between the sites", "Zn in conducting carbides, on a metal's site", "Zn in conducting carbides, on a non-metal's site"], "method": "Plane-wave PAW DFT in our DFT code, in a neutral periodic cell of the ideal crystal, of fixed size, at 0 K, with no zero-point energy or spin–orbit coupling. The learned potentials PET-MAD-S 1.6 and PET-OMat-S 1.0 proposed starting structures, and give none of the values. r²SCAN relaxed them with quicker settings: a 2×2×2 k-mesh, a smearing of 0.2 eV, coarser grids, larger cores for a host's late metals, and plane waves that fade out around 390 eV. r²SCAN's energies are single points at those structures, on a 5×5×5 mesh (interpolated from a coarser one) with that cutoff at 390 eV and a search for lower electronic and magnetic states, and are extrapolated from a smearing of 0.1 eV to none. PBEsol, RPBE and optB86b-vdW gave single points on the coarse mesh, with spin only where r²SCAN has moments and with those structures stretched to each one's own lattice, and take r²SCAN's correction for the mesh.", "definitions": "A solution energy is that of putting one guest atom in the crystal, and is positive where that costs energy. The guest comes from hexagonal close-packed Zn. A removed host atom goes to a reservoir at either of two limits. Each is where the host meets that pure element (hexagonal close-packed Hf; diamond) or, if that comes first, where the other element's vacancies cost nothing. Each method has its own limits, which are named as in r²SCAN. These are outer bounds, which ignore antisites, the host's other compounds and any that the guest would form. A relaxation volume is by how much the defect would swell a free crystal, from the cell's pressure. The strain energy is roughly what that swelling would take off the solution energy, and hasn't been taken off. A route's highest saddle includes the making of any vacancy, and so is its activation energy in equilibrium, along its easiest direction. Routes and sites that aren't listed aren't compared, and may be lower.", "known_errors": "These solution energies haven't been checked against measurements. Interstitials' barriers in compounds haven't been checked against measurements. In compounds, activation energies were on average 51% off the measured ones, and 9 of 10 were too high. That misses our mark for the values. In tests, a final mesh 1.6 times as dense moved 9 solution energies by 0.03 eV on average (0.9% of their size, and 0.06 eV at most). Cells of twice the size moved 15 solution energies by 0.05 eV on average (1.4% of their size, and 0.19 eV at most). VASP in our DFT code's place moved 9 solution energies by 0.01 eV on average (0.3% of their size, and 0.03 eV at most).", "doubts": ["Some of these results are doubtful; see the notes after them."], "host": {"name": "HfC", "structure": "rock salt", "space_group": "Fm-3m (225)", "r²SCAN lattice constants, Å": [4.641, 4.641, 4.641], "r²SCAN bulk modulus, GPa": 245, "supercell": "128 sites, at least 13.13 Å from their images", "formation energy, eV per atom": {"r²SCAN": -1.14, "PBEsol": -1.0, "RPBE": -0.97, "optB86b-vdW": -1.05}, "r²SCAN mean Bader charges, e": {"Hf": 2.07, "C": -2.07}, "r²SCAN chemical potentials, in eV from the pure elements'": {"Hf-rich (where C vacancies cost nothing)": {"Hf": -0.84, "C": -1.44}, "C-rich": {"Hf": -2.28, "C": 0.0}}}, "sites": {"on the Hf site": {"solution energy, eV": {"against pure Hf": {"r²SCAN": 6.66, "PBEsol": 6.67, "RPBE": 6.28, "optB86b-vdW": 6.54}, "Hf-rich (where C vacancies cost nothing)": {"r²SCAN": 5.82, "PBEsol": 5.88, "RPBE": 5.45, "optB86b-vdW": 5.86}, "C-rich": {"r²SCAN": 4.38, "PBEsol": 4.66, "RPBE": 4.33, "optB86b-vdW": 4.44}}, "agreement": "r²SCAN, PBEsol, RPBE and optB86b-vdW put its value against pure Hf from 6.28 to 6.67 eV, a spread of 6% of r²SCAN's value.", "in r²SCAN": {"guest's nearest atoms' distances, Å": {"C": [2.37, 2.37, 2.37, 2.39, 2.39, 2.39]}, "guest's Bader charge, e": 0.99, "guest's Bader volume, Å³": 10.2, "guest's moment, μB": 0.0, "relaxation volume, Å³": -0.6, "those distances in the perfect crystal, Å": {"C": [2.32, 2.32, 2.32, 2.32, 2.32, 2.32]}, "guest's distance from the site, Å": 0.01, "largest move of a host atom, Å": 0.06, "strain energy of the fixed cell, eV": 0.0, "atoms around the guest (x y z from it, Å)": "C -2.37 0.01 -0.01; C 0.01 0.01 2.37; C 0.01 -2.37 -0.01; C 0.01 2.39 -0.01; C 0.01 0.01 -2.39; C 2.39 0.01 -0.01; Hf -2.29 -2.29 -0.01; Hf -2.29 0.01 2.29; Hf 0.01 -2.29 2.29; Hf -2.29 0.01 -2.31; Hf -2.29 2.31 -0.01; Hf 0.01 2.31 2.29; Hf 0.01 -2.29 -2.31; Hf 2.31 0.01 2.29; Hf 2.31 -2.29 -0.01; Hf 0.01 2.31 -2.31; Hf 2.31 2.31 -0.01; Hf 2.31 0.01 -2.31"}}, "on the C site": {"solution energy, eV": {"against pure C": {"r²SCAN": 3.99, "PBEsol": 3.58, "RPBE": 3.71, "optB86b-vdW": 3.69}, "Hf-rich (where C vacancies cost nothing)": {"r²SCAN": 2.54, "PBEsol": 2.37, "RPBE": 2.59, "optB86b-vdW": 2.27}, "C-rich": {"r²SCAN": 3.99, "PBEsol": 3.58, "RPBE": 3.71, "optB86b-vdW": 3.69}}, "agreement": "r²SCAN, PBEsol, RPBE and optB86b-vdW put its value against pure C from 3.58 to 3.99 eV, a spread of 10% of r²SCAN's value.", "in r²SCAN": {"guest's nearest atoms' distances, Å": {"Hf": [2.52, 2.52, 2.52, 2.52, 2.52, 2.52], "C": [3.28, 3.28, 3.28, 3.28, 3.28, 3.28]}, "guest's Bader charge, e": -0.79, "guest's Bader volume, Å³": 16.2, "guest's moment, μB": 0.0, "relaxation volume, Å³": 11.1, "those distances in the perfect crystal, Å": {"Hf": [2.32, 2.32, 2.32, 2.32, 2.32, 2.32]}, "guest's distance from the site, Å": 0.0, "largest move of a host atom, Å": 0.2, "strain energy of the fixed cell, eV": 0.06, "atoms around the guest (x y z from it, Å)": "Hf 0.00 0.00 -2.52; Hf -2.52 0.00 0.00; Hf 0.00 0.00 2.52; Hf 0.00 -2.52 0.00; Hf 0.00 2.52 0.00; Hf 2.52 0.00 0.00; C -2.32 0.00 -2.32; C -2.32 -2.32 0.00; C 0.00 -2.32 -2.32; C 0.00 2.32 2.32; C 2.32 0.00 2.32; C 2.32 2.32 0.00; C -2.32 0.00 2.32; C 0.00 2.32 -2.32; C 0.00 -2.32 2.32; C 2.32 -2.32 0.00; C -2.32 2.32 0.00; C 2.32 0.00 -2.32"}}, "added, as an interstitial": {"solution energy, eV": {"r²SCAN": 6.27, "PBEsol": 6.39, "RPBE": 6.39, "optB86b-vdW": 6.44}, "agreement": "r²SCAN, PBEsol, RPBE and optB86b-vdW put it from 6.27 to 6.44 eV, a spread of 3% of r²SCAN's value.", "in r²SCAN": {"form": "The guest lies off the sites, 2.0 Å from the nearest.", "guest's nearest atoms' distances, Å": {"C": [2.03, 2.03, 2.03, 2.04], "Hf": [2.32, 2.33, 2.33, 2.33]}, "guest's Bader charge, e": 0.41, "guest's Bader volume, Å³": 8.5, "guest's moment, μB": 0.0, "relaxation volume, Å³": 17.7, "atoms around the guest (x y z from it, Å)": "C 1.17 1.17 -1.18; C -1.18 1.17 1.17; C 1.17 -1.18 1.17; C -1.18 -1.18 -1.18; Hf 1.34 1.34 1.34; Hf -1.35 1.33 -1.35; Hf 1.33 -1.35 -1.35; Hf -1.35 -1.35 1.33", "strain energy of the fixed cell, eV": 0.15}}}, "compared": {"Hf-rich (where C vacancies cost nothing)": {"lowest of these sites": {"r²SCAN": "C site", "PBEsol": "C site", "RPBE": "C site", "optB86b-vdW": "C site"}, "each route's highest saddle over the guest on its lowest site, or in a pair with a vacancy where that lies lower, eV": {"as an interstitial": {"r²SCAN": 5.57, "PBEsol": 5.86, "RPBE": 5.51, "optB86b-vdW": 5.92}, "by Hf vacancies": {"r²SCAN": 14.52, "PBEsol": 14.68, "RPBE": 13.11, "optB86b-vdW": 14.88}, "by C vacancies": {"r²SCAN": 3.56, "PBEsol": 3.38, "RPBE": 3.26, "optB86b-vdW": 3.47}}, "such a pair's depth under the lowest site, with its vacancy paid for and with no clusters, eV": {"on C sites": {"r²SCAN": 0.13, "PBEsol": 0.11, "RPBE": 0.12, "optB86b-vdW": 0.11}}, "lowest of these routes": {"r²SCAN": "by C vacancies", "PBEsol": "by C vacancies", "RPBE": "by C vacancies", "optB86b-vdW": "by C vacancies"}}, "C-rich": {"lowest of these sites": {"r²SCAN": "C site", "PBEsol": "C site", "RPBE": "C site", "optB86b-vdW": "C site"}, "each route's highest saddle over the guest on its lowest site, eV": {"as an interstitial": {"r²SCAN": 4.0, "PBEsol": 4.53, "RPBE": 4.27, "optB86b-vdW": 4.39}, "by Hf vacancies": {"r²SCAN": 10.06, "PBEsol": 10.91, "RPBE": 9.63, "optB86b-vdW": 10.51}, "by C vacancies": {"r²SCAN": 4.87, "PBEsol": 4.49, "RPBE": 4.25, "optB86b-vdW": 4.78}}, "lowest of these routes": {"r²SCAN": "as an interstitial", "PBEsol": "by C vacancies", "RPBE": "by C vacancies", "optB86b-vdW": "as an interstitial"}}}, "notes_on_the_results": {"doubts": ["The route by Hf vacancies has doubts, which its own record lists."]}, "run_times": ["r²SCAN relaxation of the perfect supercell, in our DFT code (128 atoms): 133 s on 16 vCPUs (AMD EPYC).", "r²SCAN single points at the full cutoff, on the fine mesh with a search for lower electronic states, and on the coarse mesh, in our DFT code (128 atoms): 695 s on 32 vCPUs (AMD EPYC).", "single points in PBEsol, RPBE, optB86b-vdW, in our DFT code (128 atoms): 339 s on 8 vCPUs (AMD EPYC).", "relaxations of a reference crystal or molecule in each functional, in our DFT code, 8 runs (2 to 8 atoms): 4 to 20 s each on 8 vCPUs (AMD EPYC).", "a search for single sites' forms with the learned potential PET-OMat-S 1.0, which only proposes structures, 2 runs (128 atoms): 66 to 84 s each on 4 vCPUs (AMD EPYC).", "r²SCAN relaxations of one site, in our DFT code, 2 runs (128 atoms): 171 to 212 s each on 8 vCPUs (AMD EPYC 9755, Intel Xeon 6975P-C).", "r²SCAN single points at the full cutoff, on the fine mesh with a search for lower electronic states, and on the coarse mesh, in our DFT code, 4 runs (128 to 129 atoms): 36 to 40 s each on one H100.", "single points in PBEsol, RPBE, optB86b-vdW, in our DFT code, 3 runs (128 to 129 atoms): 11 to 20 s each on one H100.", "a search for forms and paths with the learned potential PET-OMat-S 1.0, which only proposes structures (129 atoms): 671 s on 8 vCPUs (Intel Xeon).", "a stretch of the search for the lowest path, which is many r²SCAN relaxations and elastic bands, in our DFT code (129 atoms): 88 s on one H100."]}